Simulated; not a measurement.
{"formula": "Ba3Ni(CN)3", "space_group": "P6_3/m", "property": "relaxed structure and formation energy", "method": {"name": "r²SCAN", "program": "dft", "known_error": "On compounds other than oxides and halides in our tests, it missed measured formation enthalpies by 0.06 eV per atom and volumes by 1.6% on average. Its competing phases and elements may have used any of our builds. Put on one zero, their energies agreed within 0.13 meV per atom in nine of ten, but about one magnetic run in fifty ended in another state."}, "notes": ["The hull is built from a list of measured and predicted phases of these elements, in the same method. Most of those were relaxed by a learned potential and then loosely by DFT, which in a few left the potential's cell as it was.", "In our tests the cohesive energies of 22 transition metals missed by 0.4 eV per atom on average, and a compound carries its elements' errors in proportion.", "The states at the Fermi level are averaged over about 0.1 eV.", "Our list of phases has no other structure of this formula, so none was compared."], "caution": "Some of these results are doubtful; see the notes after them.", "structure": {"cell": {"a": 9.2, "c": 5.789}, "sites": [["Ba", "6h", 0.3543, 0.0561, 0.25], ["Ni", "2c", "1/3", "2/3", 0.25], ["C", "6h", 0.1474, 0.6806, 0.25], ["N", "6h", 0.0192, 0.689, 0.25]], "relaxed_in": "r²SCAN", "before_relaxation": {"source": "a calculated one from the Open Quantum Materials Database", "space_group": "P6_3/m", "cell": {"a": 9.2, "c": 5.784}, "sites": [["Ba", "6h", 0.3572, 0.0564, 0.25], ["Ni", "2c", "1/3", "2/3", 0.25], ["C", "6h", 0.1484, 0.686, 0.25], ["N", "6h", 0.0216, 0.6995, 0.25]]}}, "values": {"formation_energy_eV_per_atom": -0.665, "energy_above_hull_meV_per_atom": 0, "cohesive_energy_eV_per_atom": 5.46, "band_gap_eV": 0.0, "states_at_fermi_level_per_eV_per_atom": 0.2, "unenhanced_sommerfeld_coefficient_mJ_per_K2_per_mol_of_atoms": 0.47, "density_g_per_cm3": 4.29, "volume_Å3_per_atom": 21.22, "magnetic_order": "none", "dimensions_of_bonding": 3, "is_polar": false, "nearest_neighbours_Å": {"C–N": 1.22, "Ni–C": 1.78, "Ba–N": 2.74}, "neighbours": {"Ba": "5 N at 2.74 to 3.30 Å and 4 C (1 at 3.00 and 3 at 3.05 Å)", "Ni": "3 C at 1.78 Å [NiC₃ trigonal plane]", "C": "1 N at 1.22 Å, 1 Ni at 1.78 Å (N–C–Ni 180°) and 4 Ba (1 at 3.00 and 3 at 3.05 Å)", "N": "1 C at 1.22 Å and 5 Ba at 2.74 to 3.30 Å"}, "shortest_distances_of_other_pairs_Å": {"Ba–Ni": 3.49}, "lowest_mixture_of_other_formulas": [{"formula": "Ba3Ni(C2)(CN)2", "space_group": "P2_1/m", "share_of_atoms": 0.583, "formation_energy_eV_per_atom": -0.529, "structure_is_from": "our own calculations"}, {"formula": "BaCN2", "space_group": "I4/mcm", "share_of_atoms": 0.267, "formation_energy_eV_per_atom": -0.941, "structure_is_from": "our own calculations"}, {"formula": "BaNiN", "space_group": "Pnma", "share_of_atoms": 0.125, "formation_energy_eV_per_atom": -0.586, "structure_is_from": "the Materials Project"}, {"formula": "Ba2N", "space_group": "R-3m", "share_of_atoms": 0.025, "formation_energy_eV_per_atom": -0.59, "structure_is_from": "the Materials Project"}], "energy_above_that_mixture_meV_per_atom": -17}, "notes_on_the_results": {"notes": ["DFT reaches this structure both by itself and after a learned potential has taken the relaxation's first steps. No distortion of lower symmetry was looked for, except any that an order of spins or orbitals brings, so the crystal may be unstable against one.", "Through its 5 N, Ba shares edges with 6 Ba, and corners with 8 Ba (Ba–N–Ba 102 to 168°). That count leaves out Ni and C.", "The formation energy is relative to bcc Ba, ferromagnetic fcc Ni, graphite and N₂ molecules.", "No moments survive from a start with parallel spins.", "It has no gap, as the valence and conduction bands overlap, by at least 0.40 eV.", "Its bands, in r²SCAN, touch or overlap only slightly, and that functional can close a real gap."]}, "run_times": {"relaxation_and_ground_state": ["The learned potential PET-OMat, first guess at the structure, which DFT may not use (20 atoms): 9 s on 4 vCPUs (AMD EPYC).", "r²SCAN single point, 3 runs (20 atoms): from 14 s (96 k-points, light settings) to 44 s (36 k-points, spin-polarised) on 4 vCPUs (AMD EPYC), summing to 88 s.", "r²SCAN single point, 2 runs (20 atoms): 11 s (96 k-points, spin-polarised, light settings) and 12 s (324 k-points) on 16 vCPUs (AMD EPYC).", "r²SCAN relaxation, 2 runs (20 atoms): 8 s (45 k-points, 4 steps) and 15 s (112 k-points, 6 steps) on 16 vCPUs (AMD EPYC).", "r²SCAN single point with band energies, 3 runs (20 atoms, 175 k-points): from 12 s (bands at 38 k-points) to 36 s (bands at 240 k-points) on 16 vCPUs (AMD EPYC), summing to 65 s.", "Together these used 36 vCPU-minutes."]}}